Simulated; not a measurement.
{"formula": "C12H8CuIN4", "space_group": "P-1", "property": "electric field gradients and quadrupole couplings", "method": {"name": "r²SCAN+rVV10", "program": "dft", "known_error": "In our tests on 74 crystals, 83 quadrupole couplings of various elements lay typically 10% from the measured ones, and within 25% four times in five, though small ones can be far off."}, "notes": ["The gradients are for atoms at rest. Vzz is the tensor's principal value of largest size. A coupling is the size of eQVzz/h, for the isotope's tabulated quadrupole moment Q (Stone, IAEA, INDC(NDS)-0833, 2021). A site's number counts its element's sites in the structure's order.", "Spin–orbit coupling is left out, which can move the gradients at and beside I. In our tests it moved some heavy elements' by next to nothing, and Bi's in Bi₂Se₃ by over half.", "Our tests had no ²H, and no ¹⁴N in a molecule. Where water or a CH₃, NH₃ or NH₄ group turns, a measured coupling is an average, and can be far smaller.", "The remaining notes are on the crystal's structure and ground state.", "r²SCAN binds monovalent Cu in halides too weakly against divalent Cu and the metal, by 0.3 to 0.5 eV for each Cu atom in our tests against measurement. So it makes the real CuCl, CuBr and CuI unstable, and halides with less Cu too stable.", "r²SCAN+rVV10 puts Cu's and Ag's filled d levels too high, so such a compound's gap is typically 0.6 to 1.1 eV too narrow, and can close."], "caution": "Some of these results are doubtful; see the notes after them.", "values": {"sites": {"Cu": {"Vzz_1e21_V_per_m2": 4.49, "asymmetry": 0.96, "Vzz_axis": "at 70° to its shortest bond (to N)", "isotope": "63Cu", "quadrupole_coupling_size_MHz": 23.9, "highest_NQR_line_MHz": 13.6}, "C1": {"Vzz_1e21_V_per_m2": 3.9, "asymmetry": 0.26}, "C2": {"Vzz_1e21_V_per_m2": 3.38, "asymmetry": 0.82}, "C3": {"Vzz_1e21_V_per_m2": 3.17, "asymmetry": 0.05}, "C4": {"Vzz_1e21_V_per_m2": 3.47, "asymmetry": 0.83}, "C5": {"Vzz_1e21_V_per_m2": 2.88, "asymmetry": 0.67}, "C6": {"Vzz_1e21_V_per_m2": -2.04, "asymmetry": 0.19}, "C7": {"Vzz_1e21_V_per_m2": 3.2, "asymmetry": 0.09}, "C8": {"Vzz_1e21_V_per_m2": -3.53, "asymmetry": 0.03}, "C9": {"Vzz_1e21_V_per_m2": -3.63, "asymmetry": 0.03}, "C10": {"Vzz_1e21_V_per_m2": 2.99, "asymmetry": 0.7}, "C11": {"Vzz_1e21_V_per_m2": 3.88, "asymmetry": 0.25}, "C12": {"Vzz_1e21_V_per_m2": -1.98, "asymmetry": 0.22}, "N1": {"Vzz_1e21_V_per_m2": -7.07, "asymmetry": 0.23, "isotope": "14N", "quadrupole_coupling_size_MHz": 3.5, "highest_NQR_line_MHz": 2.83}, "N2": {"Vzz_1e21_V_per_m2": -8.11, "asymmetry": 0.12, "isotope": "14N", "quadrupole_coupling_size_MHz": 4.01, "highest_NQR_line_MHz": 3.12}, "N3": {"Vzz_1e21_V_per_m2": -7.24, "asymmetry": 0.24, "isotope": "14N", "quadrupole_coupling_size_MHz": 3.58, "highest_NQR_line_MHz": 2.9}, "N4": {"Vzz_1e21_V_per_m2": -8.1, "asymmetry": 0.11, "isotope": "14N", "quadrupole_coupling_size_MHz": 4.0, "highest_NQR_line_MHz": 3.11}, "H1": {"Vzz_1e21_V_per_m2": 2.72, "asymmetry": 0.05, "isotope": "2H", "quadrupole_coupling_size_MHz": 0.188, "highest_NQR_line_MHz": 0.144}, "H2": {"Vzz_1e21_V_per_m2": 2.77, "asymmetry": 0.06, "isotope": "2H", "quadrupole_coupling_size_MHz": 0.191, "highest_NQR_line_MHz": 0.146}, "H3": {"Vzz_1e21_V_per_m2": 2.75, "asymmetry": 0.05, "isotope": "2H", "quadrupole_coupling_size_MHz": 0.19, "highest_NQR_line_MHz": 0.145}, "H4": {"Vzz_1e21_V_per_m2": 2.87, "asymmetry": 0.04, "isotope": "2H", "quadrupole_coupling_size_MHz": 0.199, "highest_NQR_line_MHz": 0.151}, "H5": {"Vzz_1e21_V_per_m2": 2.84, "asymmetry": 0.06, "isotope": "2H", "quadrupole_coupling_size_MHz": 0.196, "highest_NQR_line_MHz": 0.15}, "H6": {"Vzz_1e21_V_per_m2": 2.75, "asymmetry": 0.09, "isotope": "2H", "quadrupole_coupling_size_MHz": 0.19, "highest_NQR_line_MHz": 0.147}, "H7": {"Vzz_1e21_V_per_m2": 2.74, "asymmetry": 0.08, "isotope": "2H", "quadrupole_coupling_size_MHz": 0.189, "highest_NQR_line_MHz": 0.146}, "H8": {"Vzz_1e21_V_per_m2": 2.76, "asymmetry": 0.06, "isotope": "2H", "quadrupole_coupling_size_MHz": 0.191, "highest_NQR_line_MHz": 0.146}, "I": {"Vzz_1e21_V_per_m2": 30.5, "asymmetry": 0.4, "isotope": "127I", "quadrupole_coupling_size_MHz": 508, "highest_NQR_line_MHz": 148}}}, "structure": {"cell": {"a": 8.064, "b": 8.879, "c": 9.26, "alpha": 91.53, "beta": 94.27, "gamma": 111.22}, "sites": [["Cu", "2i", 0.0786, 0.0568, 0.3875], ["C", "2i", 0.053, 0.7343, 0.9542], ["C", "2i", 0.0855, 0.1459, 0.8821], ["C", "2i", 0.0979, 0.2418, 1.0059], ["C", "2i", 0.1833, 0.4096, 0.3702], ["C", "2i", 0.2129, 0.901, 0.1674], ["C", "2i", 0.2122, 0.8095, 0.0423], ["C", "2i", 0.2868, 0.5657, 0.3393], ["C", "2i", 0.2927, 0.499, 0.7099], ["C", "2i", 0.3735, 0.7939, 0.0062], ["C", "2i", 0.4145, 0.3195, 0.3471], ["C", "2i", 0.4623, 0.5997, 0.31], ["C", "2i", 0.473, 0.5266, 0.6858], ["N", "2i", 0.0662, 0.923, 0.2051], ["N", "2i", 0.1448, 0.4744, 0.7274], ["N", "2i", 0.2445, 0.2873, 0.3731], ["N", "2i", 0.4944, 0.2184, 0.0221], ["H", "2i", 0.0459, 0.3791, 0.3942], ["H", "2i", 0.0512, 0.6602, 0.8589], ["H", "2i", 0.2006, 0.1224, 0.8496], ["H", "2i", 0.2258, 0.2954, 0.0687], ["H", "2i", 0.2294, 0.6585, 0.3415], ["H", "2i", 0.3343, 0.9563, 0.239], ["H", "2i", 0.4638, 0.221, 0.3543], ["H", "2i", 0.4512, 0.2791, 0.7117], ["I", "2i", 0.2424, 0.9388, 0.5875]], "relaxed_in": "r²SCAN+rVV10", "starting_structure": "a measured one from the Crystallography Open Database"}, "ground_state": {"method": "r²SCAN+rVV10", "program": "dft", "energy_above_hull_meV_per_atom": 280, "magnetic_order": "none"}, "notes_on_the_results": {"notes": ["By Löwdin's projections, Cu's d orbitals hold 9.79 electrons, and dxy + dx²−y² − (dxz + dyz)/2 − dz² is +0.01, with z along the axis of Vzz. These counts move charge from anions to cations, so they compare only between sites with like neighbours, and to about 0.03 electron. A positive imbalance makes Vzz more positive, but uneven p orbitals, which aren't counted, often outweigh it.", "Where the asymmetry is near 1, Vzz's sign and axis say little.", "The remaining notes are on the crystal's structure and ground state.", "Its volume ends 7% smaller than in the measured structure from which it began. The calculation leaves out thermal and zero-point expansion."]}, "run_times": {"this_property": ["r²SCAN+rVV10 single point with electric field gradients (52 atoms, 72 k-points): 37 s on 16 vCPUs (AMD EPYC).", "r²SCAN+rVV10 single point (52 atoms, 72 k-points): 32 s on 16 vCPUs (AMD EPYC).", "Together these used 18 vCPU-minutes."]}}